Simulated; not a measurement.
{"property": "binding energies and charge levels of a defect pair", "host": "α-Al₂O₃", "formula": "Al2O3", "space_group": "R-3c", "defect": "C on a site of Al next to a vacancy of Al", "symbol": "C_Al–v_Al", "method": "The defects' values and the gaps are calculated by DFT, and not measured. The main ones are the hybrid HSE06's, with PBE0's and r²SCAN's beside them where those were obtained. The program is the DFT code (and for some runs version 0.2.0), a plane-wave PAW code, at 420 eV, with one mean-value k-point in each supercell. In every functional the cell is held at r²SCAN's lattice, and the host's sites and the distances between them are r²SCAN's. At each charge r²SCAN relaxed many starts in the small cell (sites, bonds made or broken, spins and random moves), and the best of those in the main cell. HSE06 then relaxed the best few at the charges that might be stable, with further starts where a carrier might settle on one atom. PBE0, whose gap is wider, relaxed HSE06's lowest states again. Charged cells have Kumagai and Oba's correction (Phys. Rev. B 89, 195205), by our own code, with the static permittivity. Band edges are the perfect crystal's in the same functional, a hybrid's from a coarse mesh plus r²SCAN's change to a fine one, and they aren't shifted to the measured gap. As a check of the size, r²SCAN's lowest structures were relaxed again in the large cell. There is no spin–orbit coupling, dispersion term or vibrational energy. Each run's spin is collinear and fixed. Open shells with no net spin were tried only on dangling bonds in a covalent crystal, or where some moments had turned over by themselves. Holes on separate anions were mostly tried only with parallel spins, so their net spin is undecided.", "known_error": "Against 60 measured levels of pairs, most of them in Si and none a deep one in an oxide, this method's HSE06 missed by 0.09 eV on average and by at most 0.42, so close levels or spins may be in the wrong order, and 14 of the 60 came out metastable or at or beyond a band's edge. Against 18 measured binding energies HSE06 missed by 0.21 eV on average and by at most 0.74, nearly always binding too strongly. Other functionals' values weren't checked against measurements. Levels in wide-gap oxides and nitrides are probably less sure, since they move with the share of exact exchange. The large cell moved about 95% of r²SCAN's levels and bindings by 0.09 eV or less, though it tends to move a layered host's further. Searching 61 defects again, with three times the random moves, found a lower state in HSE06 for 5 of them, by 0.2 to 0.5 eV, and at 7 of 183 stable charges.", "definitions": "The two parts are nearest neighbours of their kinds of site, and an interstitial lies beside its partner or on an atom beside it. A binding energy is the separate parts' energy less the pair's, so it's positive where they attract. At a fixed charge the parts share it in the cheapest way that their counted states allow, which may leave a hole (h⁺) or an electron (e⁻) to the crystal. At a given Fermi level each has its own stable charge, and electrons come and go at that level. A neutral defect is the lowest of its neutral state and its charged ones with their carriers given to the crystal, at the band's edge or self-trapped. Each charge has the lowest sites, shape and spin that were found for it, so a level may join states on unlike sites. Levels are thermodynamic. Stable charges, structures and unlabelled values are HSE06's. A level at or just beyond an edge is of a localised state, and may lie inside the real gap, above all where HSE06's is too narrow. Another functional's values are for the same charges, from its own valence band, and may lie outside its own gap. They're left out where no such state was obtained in it, or its lowest isn't counted. A state isn't counted if a carrier has over 30% of its weight spread on the far half of the atoms, so shallow, hydrogen-like levels are missing, and such a donor or acceptor shows as charged across the gap. Nor is one in which the host breaks down at an extreme charge, by joining its anions with more holes than the parts bring or by further atoms leaving their sites, though most that have a milder charge's shape do count, as do most pairs with v_O at +2. Such states weren't searched in full. A state's energy is its cell's less the perfect cell's, with its electrons exchanged at the valence band's top and no reservoir for its atoms. Its nearest atoms are in Å from its middle. An atom's moment is the spin in its share of the cell, which can be a neighbour's dangling bond's. A small v is a vacancy.", "notes_with_values_in_HSE06_unless_they_name_another_method": ["Some of these results are doubtful; see the notes after them."], "band_gap_eV": {"HSE06": 8.11, "PBE0": 8.86, "r2SCAN": 7.14}, "binding_energies": {"at_fixed_charge": [{"reaction": "C_Al(+1) + v_Al(+2) → C_Al–v_Al(+3)", "binding_eV": {"HSE06": 0.74, "PBE0": 0.7}}, {"reaction": "C_Al(+1) + v_Al(+1) → C_Al–v_Al(+2)", "binding_eV": {"HSE06": 1.24, "PBE0": 1.21, "r2SCAN": 1.47, "r2SCAN_in_the_large_cell": 1.54}}, {"reaction": "C_Al(+1) + v_Al(0) → C_Al–v_Al(+1)", "binding_eV": {"HSE06": 1.59, "PBE0": 1.57, "r2SCAN": 1.67, "r2SCAN_in_the_large_cell": 1.66}}, {"reaction": "C_Al(+1) + v_Al(-1) → C_Al–v_Al(0)", "binding_eV": {"HSE06": 2.0, "PBE0": 1.98, "r2SCAN": 2.04, "r2SCAN_in_the_large_cell": 2.02}}, {"reaction": "C_Al(+1) + v_Al(-2) → C_Al–v_Al(-1)", "binding_eV": {"HSE06": 2.23, "PBE0": 2.22, "r2SCAN": 2.24, "r2SCAN_in_the_large_cell": 2.25}}, {"reaction": "C_Al(+1) + v_Al(-3) → C_Al–v_Al(-2)", "binding_eV": {"HSE06": 2.41, "PBE0": 2.4, "r2SCAN": 2.38, "r2SCAN_in_the_large_cell": 2.46}}, {"reaction": "C_Al(0) + v_Al(-3) → C_Al–v_Al(-3)", "binding_eV": {"HSE06": 0.97, "PBE0": 0.96, "r2SCAN": 0.9, "r2SCAN_in_the_large_cell": 1.05}}, {"reaction": "C_Al(-1) + v_Al(-3) → C_Al–v_Al(-4)", "binding_eV": {"HSE06": -0.53, "PBE0": -0.53, "r2SCAN": -0.39, "r2SCAN_in_the_large_cell": -0.51}}, {"reaction": "C_Al(-2) + v_Al(-3) → C_Al–v_Al(-5)", "binding_eV": {"HSE06": -1.26, "PBE0": -1.26, "r2SCAN": -1.31, "r2SCAN_in_the_large_cell": -1.39}}, {"reaction": "C_Al(-3) + v_Al(-3) + e⁻ → C_Al–v_Al(-7)", "binding_eV": {"HSE06": -1.41}}], "by_fermi_level_in_HSE06": [{"fermi_level": "the valence band's top", "reaction": "C_Al(+3) + v_Al(+3) + 3 e⁻ → C_Al–v_Al(+3)", "binding_eV": {"HSE06": -0.13}}, {"fermi_level": "mid-gap", "reaction": "C_Al(+1) + v_Al(-3) → C_Al–v_Al(-2)", "binding_eV": {"HSE06": 2.41}}, {"fermi_level": "the conduction band's bottom", "reaction": "C_Al(-3) + v_Al(-3) + e⁻ → C_Al–v_Al(-7)", "binding_eV": {"HSE06": -1.41}}], "between_neutral_defects_in_HSE06": {"binding_eV": {"HSE06": 5.23}, "with_their_carriers_in_the_crystal": []}}, "stable_charges_in_HSE06": [3, 2, 1, 0, -1, -2, -3, -4, -5, -7], "charge_transition_levels": [{"transition": "(+3/+2)", "above_valence_band_eV": {"HSE06": 0.22, "PBE0": 0.58, "r2SCAN": -0.43, "r2SCAN_in_the_large_cell": -0.3}, "below_conduction_band_in_HSE06_eV": 7.89}, {"transition": "(+2/+1)", "above_valence_band_eV": {"HSE06": 0.75, "PBE0": 1.13, "r2SCAN": 0.11, "r2SCAN_in_the_large_cell": 0.18}, "below_conduction_band_in_HSE06_eV": 7.35}, {"transition": "(+1/0)", "above_valence_band_eV": {"HSE06": 1.1, "PBE0": 1.49, "r2SCAN": 0.42, "r2SCAN_in_the_large_cell": 0.43}, "below_conduction_band_in_HSE06_eV": 7.0}, {"transition": "(0/-1)", "above_valence_band_eV": {"HSE06": 1.42, "PBE0": 1.8, "r2SCAN": 0.81, "r2SCAN_in_the_large_cell": 0.72}, "below_conduction_band_in_HSE06_eV": 6.69}, {"transition": "(-1/-2)", "above_valence_band_eV": {"HSE06": 1.71, "PBE0": 2.1, "r2SCAN": 1.17, "r2SCAN_in_the_large_cell": 1.05}, "below_conduction_band_in_HSE06_eV": 6.39}, {"transition": "(-2/-3)", "above_valence_band_eV": {"HSE06": 6.19, "PBE0": 6.57, "r2SCAN": 5.27, "r2SCAN_in_the_large_cell": 5.18}, "below_conduction_band_in_HSE06_eV": 1.92}, {"transition": "(-3/-4)", "above_valence_band_eV": {"HSE06": 6.53, "PBE0": 6.91, "r2SCAN": 5.59, "r2SCAN_in_the_large_cell": 5.85}, "below_conduction_band_in_HSE06_eV": 1.58}, {"transition": "(-4/-5)", "above_valence_band_eV": {"HSE06": 6.95, "PBE0": 7.33, "r2SCAN": 6.17, "r2SCAN_in_the_large_cell": 6.13}, "below_conduction_band_in_HSE06_eV": 1.16}, {"transition": "(-5/-7)", "above_valence_band_eV": {"HSE06": 7.1, "PBE0": 7.49, "r2SCAN": 6.31, "r2SCAN_in_the_large_cell": 6.27}, "below_conduction_band_in_HSE06_eV": 1.0}], "levels_of_metastable_charges_between": [{"transition": "(-5/-6)", "above_valence_band_eV": {"HSE06": 7.16, "r2SCAN": 6.47}, "below_conduction_band_in_HSE06_eV": 0.94}, {"transition": "(-6/-7)", "above_valence_band_eV": {"HSE06": 7.05, "r2SCAN": 6.16}, "below_conduction_band_in_HSE06_eV": 1.06}], "parts_alone": {"C_Al": {"stable_charges_in_HSE06": [3, 2, 1, 0, -1, -3], "charge_transition_levels": [{"transition": "(+3/+2)", "above_valence_band_eV": {"HSE06": 0.26, "PBE0": 0.63, "r2SCAN": -0.33, "r2SCAN_in_the_large_cell": -0.34}, "below_conduction_band_in_HSE06_eV": 7.85}, {"transition": "(+2/+1)", "above_valence_band_eV": {"HSE06": 0.6, "PBE0": 0.98, "r2SCAN": 0.0, "r2SCAN_in_the_large_cell": 0.03}, "below_conduction_band_in_HSE06_eV": 7.51}, {"transition": "(+1/0)", "above_valence_band_eV": {"HSE06": 4.75, "PBE0": 5.13, "r2SCAN": 3.79, "r2SCAN_in_the_large_cell": 3.77}, "below_conduction_band_in_HSE06_eV": 3.36}, {"transition": "(0/-1)", "above_valence_band_eV": {"HSE06": 5.03, "PBE0": 5.42, "r2SCAN": 4.3, "r2SCAN_in_the_large_cell": 4.29}, "below_conduction_band_in_HSE06_eV": 3.08}, {"transition": "(-1/-3)", "above_valence_band_eV": {"HSE06": 6.09, "PBE0": 6.47, "r2SCAN": 5.21, "r2SCAN_in_the_large_cell": 5.21}, "below_conduction_band_in_HSE06_eV": 2.02}], "levels_of_metastable_charges_between": [{"transition": "(-1/-2)", "above_valence_band_eV": {"HSE06": 6.22, "PBE0": 6.6, "r2SCAN": 5.25, "r2SCAN_in_the_large_cell": 5.25}, "below_conduction_band_in_HSE06_eV": 1.89}, {"transition": "(-2/-3)", "above_valence_band_eV": {"HSE06": 5.96, "PBE0": 6.34, "r2SCAN": 5.16, "r2SCAN_in_the_large_cell": 5.16}, "below_conduction_band_in_HSE06_eV": 2.15}]}, "v_Al": {"stable_charges_in_HSE06": [3, 2, 1, 0, -1, -2, -3], "charge_transition_levels": [{"transition": "(+3/+2)", "above_valence_band_eV": {"HSE06": 0.02, "PBE0": 0.39}, "below_conduction_band_in_HSE06_eV": 8.09}, {"transition": "(+2/+1)", "above_valence_band_eV": {"HSE06": 0.72, "PBE0": 1.1}, "below_conduction_band_in_HSE06_eV": 7.39}, {"transition": "(+1/0)", "above_valence_band_eV": {"HSE06": 1.1, "PBE0": 1.48, "r2SCAN": 0.3, "r2SCAN_in_the_large_cell": 0.31}, "below_conduction_band_in_HSE06_eV": 7.01}, {"transition": "(0/-1)", "above_valence_band_eV": {"HSE06": 1.52, "PBE0": 1.9, "r2SCAN": 0.79, "r2SCAN_in_the_large_cell": 0.79}, "below_conduction_band_in_HSE06_eV": 6.59}, {"transition": "(-1/-2)", "above_valence_band_eV": {"HSE06": 1.65, "PBE0": 2.03, "r2SCAN": 1.02, "r2SCAN_in_the_large_cell": 0.95}, "below_conduction_band_in_HSE06_eV": 6.46}, {"transition": "(-2/-3)", "above_valence_band_eV": {"HSE06": 1.89, "PBE0": 2.27, "r2SCAN": 1.31, "r2SCAN_in_the_large_cell": 1.26}, "below_conduction_band_in_HSE06_eV": 6.21}]}}, "states": [{"method": "HSE06", "charge": 5, "stable_for_fermi_levels_eV": null, "net_spin_μB": 5, "structure": "One C lies 0.73 Å from a 6-fold site of Al, with 3 O at 1.29 to 1.30 Å. A 6-fold site of Al is empty, 3.98 Å from the C. Of the host's other atoms, these have drawn together: O–O from 2.73 to 1.48 Å. Its largest moments, in μB, are 0.81 on O, 0.81 on O, 0.79 on O, 0.76 on O, 0.70 on O and 0.23 on O.", "energy_eV": {"HSE06": 841.261}, "of_which_Kumagai_Oba_correction_eV": 3.003}, {"method": "HSE06", "charge": 4, "stable_for_fermi_levels_eV": null, "net_spin_μB": 6, "structure": "One Al lies between the sites, with 6 O at 1.91 to 1.93 Å. One C lies between the sites, with 3 O at 1.28 Å. A 6-fold site of Al is empty, 1.85 Å from the Al and 5.19 Å from the C. A 6-fold site of Al is empty, 4.65 Å from the Al and 1.30 Å from the C. A 6-fold site of Al is empty, 2.00 Å from the Al and 1.34 Å from the C. Those two atoms are 3.34 Å apart. Its largest moments, in μB, are 0.79 on O, 0.79 on O, 0.79 on O, 0.77 on O, 0.77 on O and 0.77 on O.", "energy_eV": {"HSE06": 840.626}, "of_which_Kumagai_Oba_correction_eV": 1.851}, {"method": "HSE06", "charge": 3, "stable_for_fermi_levels_eV": [0.0, 0.22], "net_spin_μB": 5, "structure": "One Al lies between the sites, with 6 O at 1.91 to 1.93 Å. One C lies between the sites, with 3 O at 1.28 to 1.29 Å. A 6-fold site of Al is empty, 1.85 Å from the Al and 5.19 Å from the C. A 6-fold site of Al is empty, 4.65 Å from the Al and 1.31 Å from the C. A 6-fold site of Al is empty, 2.00 Å from the Al and 1.34 Å from the C. Those two atoms are 3.34 Å apart. Its largest moments, in μB, are 0.80 on O, 0.79 on O, 0.78 on O, 0.77 on O and 0.77 on O.", "energy_eV": {"HSE06": 840.593}, "of_which_Kumagai_Oba_correction_eV": 0.89, "nearest_atoms": ["Al 0.00 0.00 1.63", "C 0.00 0.00 -1.71", "O 0.63 1.11 -1.69", "O 0.64 -1.11 -1.70", "O -1.29 -0.01 -1.73", "O 0.92 1.36 2.59", "O -1.64 0.11 2.59", "O 0.73 -1.48 2.59", "O -0.72 1.47 0.62", "O 1.64 -0.12 0.62", "O -0.92 -1.36 0.62", "O 1.75 0.14 -3.92", "O -1.03 1.57 -3.91", "O -0.84 -1.68 -3.91", "O -0.74 -1.35 4.98", "O -0.81 1.32 4.98", "O 1.56 0.04 5.00"], "next_state_found": {"method": "HSE06", "higher_by_eV": {"HSE06": 0.02}, "net_spin_μB": 1, "structure": "One Al lies between the sites, with 6 O at 1.91 to 1.93 Å. One C lies between the sites, with 3 O at 1.28 to 1.29 Å. A 6-fold site of Al is empty, 1.85 Å from the Al and 5.19 Å from the C. A 6-fold site of Al is empty, 4.65 Å from the Al and 1.31 Å from the C. A 6-fold site of Al is empty, 2.00 Å from the Al and 1.34 Å from the C. Those two atoms are 3.34 Å apart. Its largest moments, in μB, are 0.80 on O, -0.77 on O, 0.77 on O, -0.77 on O and 0.76 on O. With opposed moments it may be a broken-symmetry stand-in, in which case the true spin state and the gaps to other spins may differ."}}, {"method": "HSE06", "charge": 2, "stable_for_fermi_levels_eV": [0.22, 0.75], "net_spin_μB": 4, "structure": "One Al lies between the sites, with 6 O at 1.89 to 1.94 Å. One C lies between the sites, with 3 O at 1.28 to 1.29 Å. A 6-fold site of Al is empty, 1.86 Å from the Al and 5.19 Å from the C. A 6-fold site of Al is empty, 4.64 Å from the Al and 1.31 Å from the C. A 6-fold site of Al is empty, 1.99 Å from the Al and 1.34 Å from the C. Those two atoms are 3.34 Å apart. Its largest moments, in μB, are 0.80 on O, 0.78 on O, 0.77 on O and 0.77 on O.", "energy_eV": {"HSE06": 840.809}, "of_which_Kumagai_Oba_correction_eV": 0.258, "nearest_atoms": ["Al 0.00 0.00 1.62", "C 0.00 0.00 -1.71", "O 0.63 1.11 -1.70", "O 0.64 -1.11 -1.71", "O -1.29 -0.01 -1.73", "O -1.64 0.09 2.57", "O 0.73 -1.49 2.58", "O 0.94 1.36 2.56", "O -0.92 -1.37 0.60", "O -0.72 1.48 0.61", "O 1.65 -0.12 0.61", "O 1.75 0.14 -3.91", "O -0.74 1.26 4.94", "O -1.03 1.57 -3.89", "O -0.84 -1.68 -3.91", "O -0.74 -1.37 4.97", "O 1.60 0.04 5.00"], "next_state_found": {"method": "HSE06", "higher_by_eV": {"HSE06": 0.01}, "net_spin_μB": 2, "structure": "One Al lies between the sites, with 6 O at 1.89 to 1.94 Å. One C lies between the sites, with 3 O at 1.28 to 1.29 Å. A 6-fold site of Al is empty, 1.85 Å from the Al and 5.19 Å from the C. A 6-fold site of Al is empty, 4.64 Å from the Al and 1.31 Å from the C. A 6-fold site of Al is empty, 1.99 Å from the Al and 1.34 Å from the C. Those two atoms are 3.34 Å apart. Its largest moments, in μB, are 0.79 on O, 0.78 on O, 0.77 on O and -0.77 on O. With opposed moments it may be a broken-symmetry stand-in, in which case the true spin state and the gaps to other spins may differ."}}, {"method": "HSE06", "charge": 1, "stable_for_fermi_levels_eV": [0.75, 1.1], "net_spin_μB": 1, "structure": "One Al lies between the sites, with 6 O at 1.89 to 1.95 Å. One C lies between the sites, with 3 O at 1.28 to 1.29 Å. A 6-fold site of Al is empty, 1.86 Å from the Al and 5.19 Å from the C. A 6-fold site of Al is empty, 4.64 Å from the Al and 1.30 Å from the C. A 6-fold site of Al is empty, 1.99 Å from the Al and 1.35 Å from the C. Those two atoms are 3.34 Å apart. Its largest moments, in μB, are -0.79 on O, 0.78 on O and 0.78 on O. With opposed moments it may be a broken-symmetry stand-in, in which case the true spin state and the gaps to other spins may differ.", "energy_eV": {"HSE06": 841.562}, "of_which_Kumagai_Oba_correction_eV": -0.01, "nearest_atoms": ["Al 0.00 0.00 1.62", "C 0.00 0.00 -1.71", "O -1.27 -0.01 -1.70", "O 0.65 1.11 -1.71", "O 0.65 -1.11 -1.73", "O 0.91 1.37 2.56", "O 0.72 -1.49 2.54", "O -1.66 0.13 2.55", "O -0.72 1.49 0.60", "O -0.92 -1.37 0.61", "O 1.65 -0.11 0.60", "O -1.00 1.45 -3.91", "O -0.84 -1.67 -3.90", "O 1.87 0.11 -3.90", "O -0.76 -1.31 4.93", "O 1.50 0.02 4.94", "O -0.83 1.37 4.97", "Al 0.02 -0.06 6.03"], "next_state_found": {"method": "HSE06", "higher_by_eV": {"HSE06": 0.0}, "net_spin_μB": 3, "structure": "One Al lies between the sites, with 6 O at 1.89 to 1.95 Å. One C lies between the sites, with 3 O at 1.28 to 1.29 Å. A 6-fold site of Al is empty, 1.86 Å from the Al and 5.19 Å from the C. A 6-fold site of Al is empty, 4.64 Å from the Al and 1.30 Å from the C. A 6-fold site of Al is empty, 1.99 Å from the Al and 1.35 Å from the C. Those two atoms are 3.34 Å apart. Its largest moments, in μB, are 0.78 on O, 0.78 on O and 0.78 on O."}}, {"method": "HSE06", "charge": 0, "stable_for_fermi_levels_eV": [1.1, 1.42], "net_spin_μB": 2, "structure": "One Al lies between the sites, with 6 O at 1.89 to 1.95 Å. One C lies between the sites, with 3 O at 1.28 to 1.29 Å. A 6-fold site of Al is empty, 1.86 Å from the Al and 5.20 Å from the C. A 6-fold site of Al is empty, 4.64 Å from the Al and 1.30 Å from the C. A 6-fold site of Al is empty, 1.99 Å from the Al and 1.35 Å from the C. Those two atoms are 3.34 Å apart. Its largest moments, in μB, are 0.79 on O and 0.78 on O.", "energy_eV": {"HSE06": 842.667}, "of_which_Kumagai_Oba_correction_eV": 0, "nearest_atoms": ["Al 0.00 0.00 1.62", "C 0.00 0.00 -1.72", "O 0.64 -1.10 -1.69", "O 0.63 1.12 -1.71", "O -1.29 0.00 -1.72", "O -1.64 0.10 2.56", "O 0.93 1.37 2.54", "O 0.72 -1.50 2.55", "O -0.73 1.48 0.61", "O -0.92 -1.37 0.60", "O 1.65 -0.12 0.61", "O 1.78 0.15 -3.90", "O -0.78 -1.62 -3.91", "O -1.03 1.56 -3.90", "O -0.77 1.29 4.93", "O 1.52 -0.02 4.93", "O -0.77 -1.41 4.96", "Al 0.05 0.05 6.04"], "next_state_found": {"method": "HSE06", "higher_by_eV": {"HSE06": 0.01}, "net_spin_μB": 0, "structure": "One Al lies between the sites, with 6 O at 1.89 to 1.94 Å. One C lies between the sites, with 3 O at 1.28 to 1.29 Å. A 6-fold site of Al is empty, 1.86 Å from the Al and 5.20 Å from the C. A 6-fold site of Al is empty, 4.64 Å from the Al and 1.30 Å from the C. A 6-fold site of Al is empty, 1.99 Å from the Al and 1.35 Å from the C. Those two atoms are 3.34 Å apart. Its largest moments, in μB, are -0.79 on O and 0.78 on O. With opposed moments it may be a broken-symmetry stand-in, in which case the true spin state and the gaps to other spins may differ."}}, {"method": "HSE06", "charge": -1, "stable_for_fermi_levels_eV": [1.42, 1.71], "net_spin_μB": 1, "structure": "One Al lies between the sites, with 6 O at 1.89 to 1.95 Å. One C lies between the sites, with 3 O at 1.28 to 1.29 Å. A 6-fold site of Al is empty, 1.86 Å from the Al and 5.20 Å from the C. A 6-fold site of Al is empty, 4.64 Å from the Al and 1.30 Å from the C. A 6-fold site of Al is empty, 1.99 Å from the Al and 1.35 Å from the C. Those two atoms are 3.34 Å apart. Its largest moments, in μB, are 0.78 on O.", "energy_eV": {"HSE06": 844.082}, "of_which_Kumagai_Oba_correction_eV": 0.284, "nearest_atoms": ["Al 0.00 0.00 1.62", "C 0.00 0.00 -1.72", "O 0.64 -1.10 -1.69", "O 0.63 1.12 -1.71", "O -1.29 0.00 -1.72", "O 0.93 1.37 2.53", "O 0.72 -1.49 2.53", "O -1.65 0.12 2.53", "O -0.73 1.48 0.60", "O 1.65 -0.11 0.60", "O -0.92 -1.37 0.60", "O 1.78 0.15 -3.90", "O -0.78 -1.62 -3.90", "O -1.03 1.56 -3.91", "O -0.77 1.33 4.91", "O -0.78 -1.34 4.91", "O 1.55 -0.01 4.92", "Al 0.01 -0.01 5.92"], "next_state_found": {"method": "HSE06", "higher_by_eV": {"HSE06": 0.06}, "net_spin_μB": 1, "structure": "One C lies between the sites, with 3 O at 1.28 to 1.29 Å. A 6-fold site of Al is empty, 1.33 Å from the C. A 6-fold site of Al is empty, 1.32 Å from the C. The two empty sites are 2.65 Å apart. Its largest moments, in μB, are 0.78 on O."}}, {"method": "HSE06", "charge": -2, "stable_for_fermi_levels_eV": [1.71, 6.19], "net_spin_μB": 0, "structure": "One Al lies between the sites, with 6 O at 1.89 to 1.94 Å. One C lies between the sites, with 3 O at 1.28 Å. A 6-fold site of Al is empty, 1.86 Å from the Al and 5.21 Å from the C. A 6-fold site of Al is empty, 4.64 Å from the Al and 1.29 Å from the C. A 6-fold site of Al is empty, 1.99 Å from the Al and 1.36 Å from the C. Those two atoms are 3.34 Å apart.", "energy_eV": {"HSE06": 845.795}, "of_which_Kumagai_Oba_correction_eV": 0.843, "nearest_atoms": ["Al 0.00 0.00 1.62", "C 0.00 0.00 -1.72", "O 0.65 -1.11 -1.70", "O -1.28 -0.01 -1.70", "O 0.64 1.11 -1.70", "O 0.93 1.37 2.53", "O -1.65 0.12 2.53", "O 0.73 -1.49 2.53", "O -0.73 1.48 0.60", "O -0.92 -1.37 0.60", "O 1.65 -0.11 0.60", "O -1.03 1.50 -3.90", "O -0.78 -1.64 -3.90", "O 1.81 0.14 -3.90", "O -0.76 1.34 4.91", "O -0.78 -1.33 4.91", "O 1.55 -0.01 4.91", "Al 0.00 0.00 5.93"], "next_state_found": {"method": "HSE06", "higher_by_eV": {"HSE06": 0.04}, "net_spin_μB": 0, "structure": "One C lies between the sites, with 3 O at 1.28 Å. A 6-fold site of Al is empty, 1.32 Å from the C. A 6-fold site of Al is empty, 1.33 Å from the C. The two empty sites are 2.65 Å apart."}}, {"method": "HSE06", "charge": -3, "stable_for_fermi_levels_eV": [6.19, 6.53], "net_spin_μB": 1, "structure": "One Al lies between the sites, with 6 O at 1.90 to 1.93 Å. One C lies between the sites, with 3 O at 1.38 Å. A 6-fold site of Al is empty, 1.87 Å from the Al and 5.48 Å from the C. A 6-fold site of Al is empty, 4.62 Å from the Al and 1.02 Å from the C. A 6-fold site of Al is empty, 1.98 Å from the Al and 1.63 Å from the C. Those two atoms are 3.61 Å apart. Its largest moments, in μB, are 0.69 on C.", "energy_eV": {"HSE06": 851.986}, "of_which_Kumagai_Oba_correction_eV": 1.831, "nearest_atoms": ["Al 0.00 0.00 1.67", "C 0.00 0.00 -1.94", "O 0.64 -1.17 -1.61", "O -1.34 0.03 -1.61", "O 0.69 1.14 -1.61", "O 0.93 1.37 2.60", "O -1.65 0.12 2.60", "O 0.73 -1.49 2.60", "O -0.73 1.49 0.68", "O -0.92 -1.37 0.68", "O 1.65 -0.11 0.68", "O -1.04 1.51 -3.85", "O -0.79 -1.65 -3.85", "O 1.82 0.14 -3.85", "O -0.76 1.34 4.97", "O -0.78 -1.33 4.97", "O 1.54 -0.01 4.97", "Al 0.00 0.00 6.00"], "next_state_found": {"method": "HSE06", "higher_by_eV": {"HSE06": 0.35}, "net_spin_μB": 1, "structure": "One C lies between the sites, with 3 O at 1.37 Å. A 6-fold site of Al is empty, 1.62 Å from the C. A 6-fold site of Al is empty, 1.03 Å from the C. The two empty sites are 2.65 Å apart. Its largest moments, in μB, are 0.69 on C."}}, {"method": "HSE06", "charge": -4, "stable_for_fermi_levels_eV": [6.53, 6.95], "net_spin_μB": 0, "structure": "One C lies between the sites, with 2 O at 1.27 to 1.42 Å and 1 Al at 2.11 Å. A 6-fold site of Al is empty, 2.39 Å from the C. A 6-fold site of Al is empty, 1.51 Å from the C. The two empty sites are 3.22 Å apart.", "energy_eV": {"HSE06": 858.514}, "of_which_Kumagai_Oba_correction_eV": 3.118, "nearest_atoms": ["C -0.06 0.67 0.41", "O 0.76 -0.10 -0.17", "O -1.36 0.85 -0.13", "O 0.79 -3.34 -0.26", "O -1.77 -1.59 -0.25", "O 0.82 2.68 -0.14", "O 1.56 -1.68 2.08", "Al 0.03 1.01 2.49", "O -0.74 2.37 -2.49", "O 1.58 1.05 -2.51", "O -0.75 -0.31 -2.53", "O -0.75 -3.07 2.12", "O -0.92 -0.48 2.21", "Al 0.03 1.03 -3.51", "Al 0.02 -1.72 3.13", "O 1.81 1.17 2.01"], "next_state_found": {"method": "HSE06", "higher_by_eV": {"HSE06": 0.07}, "net_spin_μB": 0, "structure": "One C lies between the sites, with 1 O at 1.16 Å. A 6-fold site of Al is empty, 1.43 Å from the C. A 6-fold site of Al is empty, 2.25 Å from the C. The two empty sites are 3.22 Å apart."}}, {"method": "HSE06", "charge": -5, "stable_for_fermi_levels_eV": [6.95, 7.1], "net_spin_μB": 1, "structure": "One O lies between the sites, with 1 C at 1.17 Å, 7 O at 2.29 to 2.95 Å and 4 Al at 2.57 to 2.73 Å. One C lies on a 4-fold site of O, with 1 O at 1.17 Å and 2 Al at 1.98 to 2.02 Å. A 6-fold site of Al is empty, 1.28 Å from the O and 1.81 Å from the C. A 6-fold site of Al is empty, 2.41 Å from the O and 2.14 Å from the C. The two empty sites are 3.50 Å apart. Those two atoms are 1.17 Å apart. Its largest moments, in μB, are 0.37 on O and 0.35 on C.", "energy_eV": {"HSE06": 865.461}, "of_which_Kumagai_Oba_correction_eV": 4.847, "nearest_atoms": ["O 0.48 0.38 0.12", "C 0.09 -0.64 -0.29", "Al 0.92 -2.07 0.80", "O -3.28 -0.70 2.05", "Al -1.55 -0.51 -1.47", "O -0.73 1.11 2.09", "O -0.40 -2.07 2.06", "O 1.66 2.14 -2.44", "O 2.81 0.67 -0.12", "O 1.66 -0.54 -2.43", "O -2.24 -1.88 -0.34", "O -2.28 0.77 -0.32", "O 0.03 2.61 -0.12", "O -0.71 0.78 -2.48", "Al 0.86 0.80 -3.42", "O 1.70 -0.72 2.07", "Al -1.45 1.99 0.65", "Al -3.67 -1.83 0.69"], "next_state_found": {"method": "HSE06", "higher_by_eV": {"HSE06": 0.18}, "net_spin_μB": 1, "structure": "One C lies 0.58 Å from a 4-fold site of O, with 1 O at 1.19 Å and 1 Al at 1.97 Å. A 6-fold site of Al is empty, 1.73 Å from the C. A 6-fold site of Al is empty, 1.91 Å from the C. The two empty sites are 3.22 Å apart. Of the host's other atoms, these have drawn apart: O–Al from 1.97 to 2.73 Å. Its largest moments, in μB, are 0.62 on C and 0.16 on O."}}, {"method": "HSE06", "charge": -6, "stable_for_fermi_levels_eV": null, "net_spin_μB": 0, "structure": "One Al lies between the sites, with 4 O at 1.71 to 1.79 Å. One O lies between the sites, with 1 C at 1.26 Å, 1 Al at 1.76 Å and 1 O at 2.29 Å. One C lies on a 4-fold site of O, with 1 O at 1.26 Å and 2 Al at 1.93 to 1.94 Å. A 6-fold site of Al is empty, 1.08 Å from the Al, 2.81 Å from the O and 3.64 Å from the C. A 6-fold site of Al is empty, 2.78 Å from the Al, 1.36 Å from the O and 1.91 Å from the C. A 6-fold site of Al is empty, 2.72 Å from the Al, 2.25 Å from the O and 2.14 Å from the C.", "energy_eV": {"HSE06": 872.622}, "of_which_Kumagai_Oba_correction_eV": 6.791}, {"method": "HSE06", "charge": -7, "stable_for_fermi_levels_eV": [7.1, 8.11], "net_spin_μB": 1, "structure": "One Al lies between the sites, with 6 O at 1.83 to 1.99 Å. One Al lies between the sites, with 6 O at 1.72 to 2.23 Å. One O lies 0.81 Å from a 6-fold site of Al, with 1 C at 1.33 Å and 1 Al at 1.72 Å. One C lies on a 4-fold site of O, with 1 O at 1.33 Å and 3 Al at 1.90 to 2.00 Å. A 6-fold site of Al is empty, 1.97 Å from the Al, 5.04 Å from the Al and 4.27 Å from the O. A 6-fold site of Al is empty, 4.86 Å from the Al, 1.69 Å from the Al and 3.29 Å from the O. A 6-fold site of Al is empty, 1.88 Å from the Al, 2.61 Å from the Al and 3.43 Å from the O. Its largest moments, in μB, are 0.47 on C, 0.27 on O and 0.10 on Al.", "energy_eV": {"HSE06": 879.67}, "of_which_Kumagai_Oba_correction_eV": 8.478, "nearest_atoms": ["Al 1.63 0.77 -1.15", "Al -0.53 -0.51 1.22", "O -1.23 -0.65 -0.34", "C -2.56 -0.64 -0.25", "O 0.20 1.14 -0.07", "O 0.97 -0.58 2.09", "O 0.90 -0.53 -2.21", "O -1.58 0.84 1.92", "Al -2.96 -1.94 -1.58", "Al -3.11 0.91 0.73", "O -1.42 -2.05 1.91", "O 2.45 -0.70 -0.19", "O 3.35 0.69 -2.14", "O 2.64 2.20 -0.21", "O 0.95 2.32 -2.13", "Al -3.18 -1.92 1.15", "O 2.46 2.11 -4.53", "O -2.22 -0.58 4.32", "O 0.13 0.76 -4.52", "O 0.11 0.76 4.31", "O 3.19 0.80 2.20", "O 2.48 -0.55 -4.57", "O 0.07 -1.94 4.36", "O 0.92 2.18 2.22", "O 0.44 -2.14 0.03", "Al 1.65 0.77 -5.54"], "next_state_found": {"method": "HSE06", "higher_by_eV": {"HSE06": 0.17}, "net_spin_μB": 1, "structure": "One Al lies between the sites, with 6 O at 1.82 to 2.05 Å. One Al lies between the sites, with 4 O at 1.73 to 1.82 Å. One O lies 0.84 Å from a 6-fold site of Al, with 1 C at 1.33 Å and 1 Al at 1.73 Å. One C lies on a 4-fold site of O, with 1 O at 1.33 Å and 3 Al at 1.91 to 2.02 Å. A 6-fold site of Al is empty, 1.97 Å from the Al, 5.27 Å from the Al and 3.97 Å from the O. A 6-fold site of Al is empty, 4.84 Å from the Al, 1.49 Å from the Al and 3.19 Å from the O. A 6-fold site of Al is empty, 1.88 Å from the Al, 2.79 Å from the Al and 2.94 Å from the O. Its largest moments, in μB, are 0.47 on C, 0.26 on O and 0.10 on Al."}}, {"method": "HSE06", "charge": -8, "stable_for_fermi_levels_eV": null, "net_spin_μB": 0, "structure": "One O lies between the sites, with 1 C at 1.43 Å and 2 Al at 1.76 to 1.77 Å. One Al lies between the sites, with 3 O at 1.74 to 1.76 Å and 1 C at 1.85 Å. One Al lies between the sites, with 4 O at 1.80 to 2.19 Å and 1 C at 1.88 Å. One C lies on a 4-fold site of O, with 1 O at 1.43 Å and 4 Al at 1.85 to 1.96 Å. A 6-fold site of Al is empty, 2.25 Å from the O, 1.97 Å from the Al and 3.88 Å from the Al. A 6-fold site of Al is empty, 4.37 Å from the O, 1.88 Å from the Al and 2.91 Å from the Al. A 6-fold site of Al is empty, 4.35 Å from the O, 3.95 Å from the Al and 1.56 Å from the Al. A 6-fold site of Al is empty, 2.17 Å from the O, 1.75 Å from the Al and 2.30 Å from the Al. Of the host's other atoms, these have drawn apart: Al–O from 1.97 to 2.60 Å and Al–O from 1.97 to 2.62 Å.", "energy_eV": {"HSE06": 887.915}, "of_which_Kumagai_Oba_correction_eV": 11.055}], "search": {"charges_tried": [-8, -7, -6, -5, -4, -3, -2, -1, 0, 1, 2, 3, 4, 5, 6], "r2SCAN_relaxations_in_the_small_cell": 991, "r2SCAN_relaxations_in_the_main_cell": 123, "HSE06_relaxations": 80}, "host_crystal": {"lattice": "relaxed in r²SCAN", "primitive_cell_Å": ["-4.7587 0.0000 0.0000", "2.3794 -4.1212 0.0000", "-2.3794 1.3737 4.3315"], "atoms_Å": ["Al -4.7587 0.0000 1.9243", "Al 0.0000 -2.7474 2.4072", "Al -2.3794 -1.3737 0.2415", "Al -2.3794 -1.3737 4.0901", "O -3.3008 0.0000 3.2487", "O -1.4579 -2.7474 1.0829", "O -3.1083 -2.8586 3.2487", "O -1.6504 0.1112 1.0829", "O -0.7289 -1.2626 3.2487", "O -4.0298 -1.4849 1.0829"], "static_permittivity_in_r2SCAN_xx_yy_zz": [9.3, 9.3, 11.3], "supercells": {"small": {"atoms": 80, "nearest_image_Å": 9.5}, "main": {"atoms": 190, "nearest_image_Å": 12.7, "matrix": [[-2, -3, -1], [0, 2, -1], [3, 0, -1]], "k_point": [0.23, -0.23, -0.25]}, "large": {"atoms": 380, "nearest_image_Å": 16.1}}}, "notes_on_the_results": {"notes_with_values_in_HSE06_unless_they_name_another_method": ["C_Al–v_Al(+3) has another spin within 0.1 eV, so its spin is undecided.", "C_Al–v_Al(+2) has another spin within 0.1 eV, so its spin is undecided.", "C_Al–v_Al(+1) has another spin within 0.1 eV, so its spin is undecided.", "C_Al–v_Al(0) has another spin within 0.1 eV, so its spin is undecided.", "C_Al–v_Al(-3) moves, in r²SCAN, by -0.24 eV in the large cell, so its energy isn't converged with the size.", "C_Al–v_Al(-4) has a charge correction of 3.1 eV, so its energy is less sure.", "C_Al–v_Al(-5) has a charge correction of 4.8 eV, so its energy is less sure.", "C_Al–v_Al(-5) fits a point charge poorly, so its correction may be off by 0.2 eV, by a rough estimate.", "C_Al–v_Al(-7) has more of the host's atoms off their sites than at -2, so its further carriers may be held by the rearranged host as much as by the defect.", "C_Al–v_Al(-7) has a charge correction of 8.5 eV, so its energy is less sure.", "C_Al–v_Al(-7) fits a point charge poorly, so its correction may be off by 0.7 eV, by a rough estimate.", "C_Al(-2) has more of the host's atoms off their sites than at +1, so its further carriers may be held by the rearranged host as much as by the defect.", "C_Al(-3) has another spin within 0.1 eV, so its spin is undecided.", "C_Al(-3) has more of the host's atoms off their sites than at +1, so its further carriers may be held by the rearranged host as much as by the defect.", "C_Al(-5) has a state in which atoms of the host have left their sites, which isn't counted, whether the host or a guest holds the further electrons. It would lie under the more positive charges for a Fermi level above 6.60 eV.", "C_Al(-4) has a state in which atoms of the host have left their sites, which isn't counted, whether the host or a guest holds the further electrons. It would lie under the more positive charges for a Fermi level above 6.11 eV.", "v_Al(+3) is metastable: in r²SCAN the same atoms are 0.75 eV lower as another defect, which isn't counted and wasn't itself searched. There: One O lies 0.86 Å from a 6-fold site of Al, with 2 O at 1.38 to 1.45 Å. A 4-fold site of O is empty, 1.73 Å from the O. Its largest moments, in μB, are 0.49 on O, 0.44 on O, 0.20 on O and 0.14 on O.", "v_Al(+3) has another spin within 0.1 eV, so its spin is undecided.", "v_Al(+3) has more bonds between the host's anions than at -3, so its further holes may be held by the rearranged host as much as by the defect.", "v_Al(+2) is metastable: in r²SCAN the same atoms are 0.35 eV lower as another defect, which isn't counted and wasn't itself searched. There: One O lies 0.87 Å from a 6-fold site of Al, with 2 O at 1.38 to 1.45 Å. A 4-fold site of O is empty, 1.74 Å from the O. Its largest moments, in μB, are 0.41 on O, 0.17 on O and 0.13 on O.", "v_Al(+2) has more bonds between the host's anions than at -3, so its further holes may be held by the rearranged host as much as by the defect.", "v_Al(+1) has more bonds between the host's anions than at -3, so its further holes may be held by the rearranged host as much as by the defect.", "v_Al(0) has another spin within 0.1 eV, so its spin is undecided.", "In r²SCAN, at some Fermi levels, the atoms of v_Al are lower as another defect of charge +2, which isn't counted. There: One O lies 0.87 Å from a 6-fold site of Al, with 2 O at 1.38 to 1.45 Å. A 4-fold site of O is empty, 1.74 Å from the O. Its largest moments, in μB, are 0.41 on O, 0.17 on O and 0.13 on O."]}, "run_times": ["search of many r²SCAN relaxations, four at a time, in the small cell, 20 runs (79 to 80 atoms): 543 to 1,852 s each on 16 vCPUs (AMD EPYC).", "r²SCAN relaxation, in the main cell, 124 runs: 32 to 443 s each on 8 vCPUs (AMD EPYC, Intel Xeon).", "HSE06 band edges, in the primitive cell (10 atoms): 9 s on 32 vCPUs (AMD EPYC).", "r²SCAN band edges, in the primitive cell, 2 runs (10 atoms): 8 to 29 s each on 32 vCPUs (AMD EPYC).", "HSE06 relaxation, in the main cell, 81 runs: 5 to 28 s each on one H100.", "r²SCAN relaxation, in the large cell: 32 s on 32 vCPUs (AMD EPYC).", "r²SCAN relaxation, in the large cell, 12 runs: 6 to 13 s each on one H100.", "PBE0 relaxation, in the main cell, 13 runs: 5 to 11 s each on one H100.", "PBE0 band edges, in the primitive cell (10 atoms): 10 s on 32 vCPUs (AMD EPYC)."]}